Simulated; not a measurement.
{"fragment": "Co(acac)2", "formula": "CoC10H14O4", "abbreviations": {"acac": "acetylacetonate, C5H7O2"}, "face": "CoSi(100)", "about": "Part of a network of reactions for the thermal atomic layer deposition of CoSi on itself. The slab was cut from the crystal at rev-vdW-DF2's lattice (a = 4.419 Å), and is 7.5 Å thick, with its lowest 50% of atoms held and Co and Si outermost. In rev-vdW-DF2 it had the lowest surface energy, by only 1 to 3%, of 29 endings of 6 low-index faces that aren't polar, each in its smallest cell, at chemical potentials midway between those of the film's equilibria with its two neighbouring solids. In rev-vdW-DF2's tests of this slab with Cl, CO and an adatom, a finer k-mesh than the energies' moved an energy of adsorption by up to 0.008 eV (0.5%), a wider cell (where the site was the same) by 0.005 eV (0.3%), and more held layers by 0.01 eV (0.7%), where the percentages are of those energies' mean size. The clean slab has no moment in rev-vdW-DF2, but r²SCAN+rVV10 has a magnetic state that is 20 meV an atom lower, which isn't used.", "method": "Plane-wave PAW DFT. rev-vdW-DF2 made the structures and vibrations, from starts that learned potentials proposed, and r²SCAN+rVV10, optB88-vdW and RPBE are single points on those structures. optB88-vdW is close kin to rev-vdW-DF2, so their agreement shows little, and RPBE has no dispersion, so it binds large fragments too weakly. A star marks what is adsorbed. Each fragment is alone in its cell on a clean face, where a film that grows is crowded and rough. Energies are electronic, with no zero-point energy unless they say so. The slab is Co64Si64, with its lowest 64 atoms held, in a cell of 1.56 nm² by 25 Å, with a dipole correction. Its k-mesh is 2×2 shifted for structures and 2×2 shifted for energies, which are extrapolated from a Gaussian smearing of 0.2 eV. Each energy had a search for lower electronic states. rev-vdW-DF2's also tested for a magnet, and the other methods have spin only where it found one. Free molecules and solids were relaxed in rev-vdW-DF2 too, in cells and meshes of their own, and each method has one cutoff for them and the slab. Atoms count as bonded within 1.22 times the sum of their covalent radii plus 0.1 Å, and hollows of different stacking aren't told apart. Wavenumbers are with the slab held still, so by the reduced mass the stretch of a bond to one of its atoms is too low, by up to about half where that atom is much the lighter.", "search": "The learned potential PET-MAD relaxed 112 starts, which were made by bringing the free molecule down onto the face, and as that could put its centre on the slab, 72 more that were docked. It then tried 96 changes to the lowest. Another learned potential relaxed 144 more starts. DFT relaxed 4 of the proposed structures.", "known_errors": ["Against 9 binding energies of H, O and small molecules on Ru, Rh and Ir, derived from measurements, the mean absolute error was 0.33 eV (29% of the mean size) in rev-vdW-DF2, 0.49 (43%) in r²SCAN+rVV10, 0.33 (29%) in optB88-vdW and 0.29 (25%) in RPBE. In rev-vdW-DF2, all of them were too strong. RPBE's error is mostly that of NH₃ and two alkanes, which it binds too weakly or not at all. In rev-vdW-DF2, 7 differences between them of over 0.2 eV (0.61 on average) were 25% off, and 100% had the right sign. So rev-vdW-DF2 missed our pass mark (0.2 eV and 25%, with differences under 50% off and 85% right in sign). Trends between faces are barely tested. No measured case had a halogen, a precursor or a large ligand, or was on Mo or a compound.", "In all 26 whole reactions that were checked against tabulated enthalpies (of metal halides, carbonyls and RuO₄), all four methods put the way from the gaseous precursor to the film too far uphill, by a mean 1.6 to 1.9 eV a molecule (47% to 57% of the mean size). Their spread doesn't show this error, and how it's shared among the steps is unknown.", "A random 75 early fragments were searched again, about three times as hard and from another seed. In rev-vdW-DF2 that found a state over 0.1 eV lower (3% of a mean formation energy) in 6 of them, by at most 0.8 eV. The larger ones among them had had about 50 to 65 starts on PET-MAD, where later ones have 112."], "adsorption_energy_eV": {"reaction": "Co(acac)2(g) → Co(acac)2*", "unpaired_electrons_in_the_gas": 1, "rev-vdW-DF2": -2.9, "r²SCAN+rVV10": -2.81, "optB88-vdW": -3.03, "RPBE": -0.23, "range": "2.80 eV, 125% of their mean size (0.22 eV without RPBE)", "signs": "agree"}, "formation_energy_eV": {"reaction": "Co(solid) + 10 CH4(g) + 4 H2O(g) → Co(acac)2* + 17 H2(g)", "rev-vdW-DF2": 8.48, "r²SCAN+rVV10": 9.56, "optB88-vdW": 7.93, "RPBE": 12.83, "range": "4.90 eV, 51% of their mean size (1.63 eV without RPBE)", "signs": "agree"}, "desorption": {"about": "Whole, by detailed balance with an ideal gas, assuming that every collision sticks with no barrier, on 15 sites a nm². It may react sooner. The adsorbate's atoms vibrate harmonically on a rigid slab, with imaginary modes and those under 50 cm⁻¹ raised to that, which understates the entropy of what is loosely bound.", "°C": [200, 300, 400], "rev-vdW-DF2_zero_point_change_on_adsorbing_eV": -0.0, "free_energy_of_adsorption_at_10_Pa_eV": {"rev-vdW-DF2": [-1.36, -1.04, -0.73], "r²SCAN+rVV10": [-1.27, -0.95, -0.64], "optB88-vdW": [-1.49, -1.17, -0.86]}, "log10_rate_constant_per_s": {"rev-vdW-DF2": [-10.8, -5.5, -1.8], "r²SCAN+rVV10": [-9.8, -4.7, -1.1], "optB88-vdW": [-12.1, -6.6, -2.8], "range": [2.3, 1.9, 1.7]}, "unbound_at_this_structure_or_too_weakly_bound_for_a_rate_in": ["RPBE"]}, "in_rev-vdW-DF2": {"bonded": "Co to 1 Co and 1 Si; O to 1 Co; C to 1 Co", "bonds_to_the_slab_Å": {"Co1–Si(s)": [2.32], "Co1–Co(s)": [2.7], "O15–Co(s)": [2.09], "C22–Co(s)": [2.17]}, "own_bonds_Å": {"C2–C6": 1.5, "Co1–O7": 1.89, "C6–O7": 1.28, "C6–C8": 1.42, "C8–C10": 1.39, "C10–C11": 1.49, "Co1–O15": 1.89, "C10–O15": 1.32, "C16–C20": 1.5, "Co1–O21": 1.87, "C20–O21": 1.27, "C20–C22": 1.44, "C22–C24": 1.44, "C24–C25": 1.5, "Co1–O29": 1.88, "C24–O29": 1.27}, "bader_charge_e": -0.31, "bader_charges_e": {"Co1": 0.88, "C2": 0.01, "C6": 0.76, "O7": -1.08, "C8": -0.06, "C10": 0.65, "C11": 0.01, "O15": -1.1, "C16": 0.01, "C20": 0.77, "O21": -1.08, "C22": -0.14, "C24": 0.76, "C25": 0.01, "O29": -1.08}, "work_function_eV": {"clean": 4.79, "with_it": 3.87}, "d_band_centre_of_the_bonded_atoms_when_clean_eV": -1.05, "largest_move_of_a_slab_atom_Å": 0.18, "wavenumbers_cm-1": "46 52 62 81 89 93 96 107 119 120 125 134 143 167 190 196 226 232 250 266 272 296 310 348 360 401 431 449 462 504 514 580 600 619 648 674 680 780 837 912 916 928 932 980 989 994 998 999 1000 1008 1012 1161 1166 1242 1258 1333 1336 1337 1341 1352 1386 1396 1399 1401 1408 1412 1413 1426 1436 1463 1472 1500 1532 2889 2907 2928 2935 2972 2988 2990 2991 3028 3032 3038 3045 3057 3099", "poses_and_their_eV_above_it_on_the_structures_mesh": [["Co to 1 Co and 1 Si; O to 1 Co; C to 1 Co", 0.0], ["Co to 1 Si; C to 1 Co (×2)", 0.15], ["C to 1 Co (×3); O to 1 Si", 0.35]], "structure_Å": "Co1 0.00 0.00 2.23; C2 -4.04 -0.07 3.31; H3 -4.19 -0.02 4.40; H4 -4.13 -1.11 2.98; H5 -4.83 0.54 2.83; C6 -2.68 0.47 2.95; O7 -1.83 -0.37 2.51; C8 -2.41 1.85 3.18; H9 -3.18 2.45 3.67; C10 -1.23 2.47 2.81; C11 -0.98 3.92 3.08; H12 -1.13 4.48 2.14; H13 0.06 4.07 3.40; H14 -1.67 4.31 3.84; O15 -0.27 1.87 2.14; C16 1.33 -3.87 2.92; H17 1.17 -3.98 4.01; H18 2.26 -4.39 2.64; H19 0.48 -4.36 2.42; C20 1.37 -2.41 2.58; O21 0.26 -1.80 2.66; C22 2.62 -1.77 2.26; H23 3.51 -2.37 2.47; C24 2.76 -0.37 2.52; C25 4.10 0.16 2.96; H26 4.24 1.20 2.62; H27 4.92 -0.47 2.58; H28 4.13 0.15 4.06; O29 1.79 0.46 2.53; Si(s) 0.49 -0.60 0.05; Co(s) -0.52 1.55 0.09; Co(s) 2.64 -1.68 0.09"}, "doubts": ["Some of these results are doubtful; see the notes after them."], "notes_on_the_results": {"doubts": ["Each method takes the free molecule at its own lowest spin, with 1 unpaired electron in rev-vdW-DF2, but 3 in r²SCAN+rVV10. On the surface they all began from rev-vdW-DF2's spin, so one that favours another may bind it too weakly, by up to several tenths of an eV."]}, "run_times": ["a search for a fragment's poses with the learned potential PET-MAD (157 atoms): 4,146 s on 16 vCPUs (AMD EPYC).", "relaxations with a learned potential, and not DFT (157 atoms): 43 s on one shared H100.", "rev-vdW-DF2 relaxation of a slab, 5 runs (128 to 157 atoms): 64 to 1,962 s each on 16 vCPUs (AMD EPYC).", "rev-vdW-DF2 single point on a slab, with a search for lower electronic states, 3 runs (128 to 157 atoms): 55 to 2,296 s each on 16 vCPUs (AMD EPYC).", "r²SCAN+rVV10 single point on a slab, with a search for lower electronic states, 2 runs (128 to 157 atoms): 196 to 368 s each on 16 vCPUs (AMD EPYC).", "optB88-vdW single point on a slab, with a search for lower electronic states, 2 runs (128 to 157 atoms): 63 to 78 s each on 16 vCPUs (AMD EPYC).", "RPBE single point on a slab, with a search for lower electronic states, 2 runs (128 to 157 atoms): 44 to 71 s each on 16 vCPUs (AMD EPYC).", "rev-vdW-DF2 force constants of an adsorbate by finite differences in the DFT code, 5 runs (157 atoms): 1,361 to 1,864 s each on 16 vCPUs (AMD EPYC)."]}